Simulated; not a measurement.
{"formula": "Na2InAcI6", "space_group": "R3", "property": "electric field gradients and quadrupole couplings", "method": {"name": "r²SCAN+rVV10", "program": "dft", "known_error": "In our tests on 74 crystals, 83 quadrupole couplings of various elements lay typically 10% from the measured ones, and within 25% four times in five, though small ones can be far off."}, "notes": ["The gradients are for atoms at rest. Vzz is the tensor's principal value of largest size. A coupling is the size of eQVzz/h, for the isotope's tabulated quadrupole moment Q (Stone, IAEA, INDC(NDS)-0833, 2021). A site's number counts its element's sites in the structure's order.", "Spin–orbit coupling is left out, which can move the gradients at and beside In and I. In our tests it moved some heavy elements' by next to nothing, and Bi's in Bi₂Se₃ by over half.", "We haven't compared a gradient at Ac with measurement, so the known error doesn't cover it.", "The remaining notes are on the crystal's structure and ground state.", "The gap of a halide in r²SCAN+rVV10 is typically 25 to 35% too narrow, by our tests.", "With spin–orbit coupling a gap in r²SCAN+rVV10 is usually too narrow, so it needn't be nearer the real one than the gap without."], "caution": "Some of these results are doubtful; see the notes after them.", "structure": {"cell": {"a": 8.16, "c": 22.147}, "sites": [["Na", "3a", 0, 0, 0], ["Na", "3a", 0, 0, 0.4918], ["In", "3a", 0, 0, 0.1932], ["Ac", "3a", 0, 0, 0.6819], ["I", "9b", 0.0121, 0.3233, 0.0863], ["I", "9b", 0.0072, 0.6207, 0.2524]], "relaxed_in": "r²SCAN+rVV10", "starting_structure": "a calculated one from the Alexandria database"}, "values": {"sites": {"Na1": {"Vzz_1e21_V_per_m2": -0.016, "asymmetry": 0.0, "isotope": "23Na", "quadrupole_coupling_size_MHz": 0.04, "highest_NQR_line_MHz": 0.02}, "Na2": {"Vzz_1e21_V_per_m2": 0.026, "asymmetry": 0.0, "isotope": "23Na", "quadrupole_coupling_size_MHz": 0.065, "highest_NQR_line_MHz": 0.032}, "In": {"Vzz_1e21_V_per_m2": 1.48, "asymmetry": 0.0, "isotope": "115In", "quadrupole_coupling_size_MHz": 27.6, "highest_NQR_line_MHz": 4.6}, "Ac": {"Vzz_1e21_V_per_m2": 2.15, "asymmetry": 0.0}, "I1": {"Vzz_1e21_V_per_m2": 9.5, "asymmetry": 0.94, "Vzz_axis": "towards a neighbouring Ac", "isotope": "127I", "quadrupole_coupling_size_MHz": 158, "highest_NQR_line_MHz": 42.2}, "I2": {"Vzz_1e21_V_per_m2": 8.56, "asymmetry": 0.91, "Vzz_axis": "at 78° to its shortest bond (to Na)", "isotope": "127I", "quadrupole_coupling_size_MHz": 142, "highest_NQR_line_MHz": 38.2}}}, "ground_state": {"method": "r²SCAN+rVV10", "program": "dft", "energy_above_hull_meV_per_atom": 71, "magnetic_order": "none"}, "notes_on_the_results": {"notes": ["By Löwdin's projections, I1's p orbital along the axis of Vzz holds 1.73 electrons, and the two across it 1.84 each on average; I2's p orbital along the axis of Vzz holds 1.72 electrons, and the two across it 1.84 each on average. These counts move charge from anions to cations, so they compare only between sites with like neighbours, and to about 0.03 electron. In our tests an imbalance of under 0.2 electron followed the gradient poorly.", "Where the asymmetry is near 1, Vzz's sign and axis say little."]}, "run_times": {"this_property": ["r²SCAN+rVV10 single point with electric field gradients (10 atoms, 98 k-points): 2.3 min on 4 vCPUs (Intel Xeon).", "r²SCAN+rVV10 single point (10 atoms, 98 k-points): 3.0 min on 4 vCPUs (Intel Xeon).", "Together these used 21 vCPU-minutes."]}}